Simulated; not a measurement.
{"formula": "Y2CoRh", "space_group": "Amm2", "property": "Bader charges", "method": {"name": "r²SCAN, with Bader's analysis of the density", "program": "our DFT code", "known_error": "In our tests on over 100 crystals, our DFT code's and VASP's mean charges of an element differed by 0.01 e in the median, and by about 0.3 e at most, in perchlorates, where our DFT code's match a calculation with all the electrons."}, "notes": ["A Bader charge is not an oxidation state: in a salt it's usually smaller, and in an alloy it also counts how the atoms share the space.", "Our own script averages the atoms' charges, and gives any maximum of the density on a bond between two like atoms of a non-metal or metalloid to those atoms.", "Electrons between the atoms, as in an electride, count as an atom's unless the density has a maximum there.", "The remaining notes are on the crystal's structure and ground state.", "r²SCAN puts the magnetic metals Cr, Fe and Co too low in energy beside many of their compounds, so one that has been made can seem unstable, most of all where that element is among its competing phases.", "r²SCAN can give a metal moments that are too large, or that the real one lacks, and can choose the wrong order."], "caution": "The crystal's structure or ground state is in some doubt; see the notes after the results.", "structure": {"cell": {"a": 3.967, "b": 3.913, "c": 10.945}, "sites": [["Y", "2a", 0, 0, 0], ["Y", "2b", 0.5, 0, 0.2851], ["Co", "2a", 0, 0, 0.7086], ["Rh", "2b", 0.5, 0, 0.5647]], "relaxed_in": "r²SCAN", "starting_structure": "a calculated one from the Alexandria database"}, "values": {"mean_charges_e": {"Y": 1.54, "Co": -1.23, "Rh": -1.85}, "mean_basin_volumes_Å3": {"Y": 16.7, "Co": 23.6, "Rh": 28.0}}, "ground_state": {"method": "r²SCAN", "program": "our DFT code", "energy_above_hull_meV_per_atom": 108, "magnetic_order": "antiferromagnetic"}, "notes_on_the_results": {"notes": ["The remaining notes are on the crystal's structure and ground state.", "Another structure of this formula, one built by analogy in space group Fm-3m, lies 61 meV per atom below the crystal."]}, "run_times": {"this_property": ["Our DFT code, r²SCAN single point with Bader charges (8 atoms, 486 k-points, spin-polarised): 62 s on 16 vCPUs (Intel Xeon)."]}}